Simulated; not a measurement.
{"formula": "ScSiSe3", "space_group": "R-3", "property": "point defect", "of": {"defect": "Sc vacancy"}, "method": {"name": "r²SCAN+rVV10 supercell at one k-point, searched from several starting structures in PBEsol, corrected for its size, and set against HSE06's band edges", "program": "VASP 6.6.1, with our DFT code for the band edges and the permittivity, and pydefect 0.10.1 for the correction", "known_error": "This sort of defect wasn't checked systematically, but donors' levels deeper than 0.1 eV were 0.4 eV from measured ones on average, and anion vacancies' 0.6 eV, and localised holes were up to 0.8 eV too deep; formation energies were 0.5 eV off for Schottky and Frenkel pairs, nearly all in halides, and a like calculation of neutral oxygen vacancies was 0.8 eV off."}, "notes": ["Charges from +3 to −3 were calculated, in a supercell of 50 atoms whose images lie 10.0 Å apart. There, at one mean-value k-point, away from Γ, VASP relaxed 22 defect structures with PBEsol, and then, with r²SCAN+rVV10, the best at each charge that the defect held. A relaxation stops, often at its first step in the second functional, once it is predicted to gain under 4 meV more in the first or 8 meV in the second, and that gain is counted. One that runs out of steps may have up to 50 meV left. The size correction (after Kumagai and Oba) uses a static permittivity of 5.7 to 14.7 by axis.", "The remaining notes are on the crystal's structure and ground state.", "The gap in r²SCAN+rVV10 is typically 20 to 30% too narrow, by our tests."], "caution": "Some of these results are doubtful; see the notes after them.", "structure": {"cell": {"a": 6.492, "c": 19.977}, "sites": [["Sc", "6c", 0, 0, 0.1664], ["Si", "6c", 0, 0, 0.4437], ["Se", "18f", -0.0004, 0.34, 0.5857]], "relaxed_in": "r²SCAN+rVV10", "starting_structure": "a guess, made by putting other elements into another crystal's structure, and relaxing or resizing it with learned potentials"}, "values": {"host_band_gap_eV": 2.03, "stable_charges": null, "transition_levels": [{"charges": "0/-1", "above_valence_band_eV": null, "below_conduction_band_eV": null}, {"charges": "-1/-2", "above_valence_band_eV": null, "below_conduction_band_eV": null}, {"charges": "-2/-3", "above_valence_band_eV": 1.13, "below_conduction_band_eV": 0.9}], "formation_energy_with_fermi_level_at_valence_band_top_eV": {"0": null, "-1": null, "-2": 5.73, "-3": 6.86}, "formation_energy_with_fermi_level_in_mid_gap_eV": null, "growth_for_these_energies": {"favours_the_defect": "most", "chemical_potentials_from_elements_at_0_K_eV": {"Sc": -3.83}, "in_equilibrium_with": ["solid Sc₂Se₃ from the Materials Project", "solid SiSe₂ (structure by analogy)"]}, "opposite_growth": {"chemical_potentials_from_elements_at_0_K_eV": {"Sc": -3.8}, "in_equilibrium_with": ["elemental Si", "solid Sc₂Se₃ from the Materials Project"], "adds_to_formation_energy_eV": 0.02}, "unpaired_electrons": {"0": 1, "-1": 0, "-2": 1, "-3": 0}}, "ground_state": {"method": "r²SCAN+rVV10", "program": "our DFT code", "energy_above_hull_meV_per_atom": 0, "magnetic_order": "none"}, "notes_on_the_results": {"notes": ["Aligned by the mean electrostatic potential, HSE06's valence-band top lies 0.28 eV below r²SCAN+rVV10's, and its conduction-band bottom 0.29 eV above r²SCAN+rVV10's, whose gap is 1.47 eV with the supercell's settings. Unless it is said below, a deep level stays put while those edges move, so its depth changes by that edge's shift.", "It isn't known whether the defect can turn positive, since no starting structure put a second hole into the first one's distortion. At a charge of −2 the hole has a wide orbital made of the band's own states, so that hole's energy is counted from the valence-band top, and moves with it from r²SCAN to HSE06.", "At a charge of −1, its 6 nearest Se (at first 2.74 Å away) move by up to 0.3 Å outwards and 0.7 Å inwards, and two Se have formed a bond of 2.43 Å. At a charge of −2, with one unpaired electron and 60% of the atoms' spin on five Se, its 6 nearest Se (at first 2.74 Å away) move about 0.1 Å outwards. At a charge of −3, its 6 nearest Se (at first 2.74 Å away) move about 0.1 Å outwards. At a charge of 0 the defect has the localised hole. It is shared by two Se, which close from 4.07 to 3.84 Å and hold 27% and 25% of its orbital.", "The following capture's numbers are only for information, and aren't settled, since the energy of one of its two charges isn't. At a charge of −2 the defect can capture a hole from the valence-band top, which frees 1.05 eV. Its luminescence isn't settled, since with the atoms held the charge of −1 came out below its relaxed state, so these numbers are only for information. The relaxation is −0.17 eV within the cell, and −0.06 eV with the correction for its size, which would put the emission's peak at 1.12 eV.", "These further numbers aren't settled. A state at a charge of +1 isn't counted, since this method can't put a further, loosely held hole on the same footing as the trapped first one. If it is counted, then by r²SCAN+rVV10's own states, at +3, +2, +1, 0, −1, −2 and −3, without the trapped one, (+1/0) lies 0.13 eV above the valence-band top. A carrier in a wide orbital is counted from its band edge there, and moves with it from r²SCAN to HSE06. The energy of so spread a hole depends on the cell. At its one k-point, the perfect crystal's highest filled level lies 0.05 eV below the valence-band top.", "At a charge of −1 the search missed a lower structure, that of the next charge, so its energy and levels aren't settled. That charge may be the lowest in mid-gap, so the energy there isn't settled. Two or more of the vacancy's holes can bond the anions around it in many ways, and the search began from few of those. In our tests on cations' vacancies a wider one lowered some states by over 1 eV, and changed the stable charges of 25 of 38, mostly by adding a positive one low in the gap. So at the charges that hold that many holes the energy may be too high, and a stable charge or a level may be missing or wrong. By this method a hole also traps itself in the perfect crystal, by perhaps 0.15 eV, so no more than the rest of its depth binds it to the defect.", "These numbers aren't settled, and are only for information. The charges that came out stable are 0, −1, −2 and −3. With the Fermi level at the valence-band top, the formation energy came out at 3.89 eV at a charge of 0 and 4.68 eV at −1. Counted from the valence-band top, the runs put the level (0/−1) at 0.79 eV and the level (−1/−2) at 1.05 eV. In mid-gap the formation energy came out at 3.66 eV.", "The size correction reaches 1.9 eV, so the energy at a charge of −3 is less sure."]}, "run_times": {"this_property": ["Our DFT code, r²SCAN single point, 2 runs (10 atoms): 7 s (50 k-points) and 13 s (196 k-points) on 4 vCPUs (AMD EPYC).", "Our DFT code, r²SCAN single point with band energies, 4 runs (10 atoms): from 7 s (98 k-points, bands at 4 k-points) to 16 s (50 k-points, bands at 65 k-points) on 4 vCPUs (AMD EPYC), summing to 48 s.", "Our DFT code, HSE06 single point with band energies (10 atoms, 81 k-points, bands at 3 k-points): 13 min on 16 vCPUs (AMD EPYC).", "Our DFT code, r²SCAN DFPT Γ-point phonons, permittivity and Born charges with their ground state (10 atoms, 81 k-points, further k-points of its own for the field's response): 57 s on 16 vCPUs (AMD EPYC).", "pydefect, finite-size charge corrections, 35 runs: 2 to 4 s each on 4 vCPUs, summing to 1.8 min.", "Its runs, timed or not, include those on the perfect crystal, and any on an element, but not those behind its hull of competing phases."]}}